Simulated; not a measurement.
{"material": "amorphous Ga₀.₈Zr₀.₂O₁.₆ on SiGe₃", "family": "amorphous insulators on silicon, germanium and other cubic channels", "design": {"channel": "SiGe3", "host": "Ga", "guest": "Zr", "share": 0.2, "nitrogen": 0}, "what": "one periodic stack of amorphous Ga₀.₈Zr₀.₂O₁.₆ and SiGe₃(001), with two interfaces", "formula": "Ga44Zr11Ge64O104Si24", "method": "A stack is periodic, with two abrupt interfaces on SiGe₃(001), and has no native oxide, interlayer, hydrogen or fixed charge. The insulator has just enough extra anions to take the electrons of the faces' cut bonds. The channel is an unstrained, ordered cell of eight atoms, and not a random alloy. The insulator was melted and quenched between the faces by the learned potential PET-MAD, with every mass set to 25 u, under restraints that keep the channel whole, its back bonds free of anions, the anions apart and the film unpolarised. Then r²SCAN relaxed it for up to about eight steps at one k-point, with the channel's inner planes held, and lined up the two sides by the potentials at their atoms. The insulator's edges are medians over 6 cells of the glass alone, which PET-MAD quenched and r²SCAN relaxed. They are from PBE0 with 1/ε∞ of exact exchange, in one snapshot of PET-MAD's zero-point and 300 K vibrations. The channel's edges are HSE06's at r²SCAN's lattice, with the valence edge raised as spin–orbit coupling raises r²SCAN's. The code is our DFT code, but for the channel's lattice and spin–orbit shift and the glass's ε∞, which are VASP's.", "check_against_measurements": {"summary": "This method failed its check, against internal photoemission from one group on 12 channels and photoemission from seven groups on silicon. Between channels, a change in the insulator's conduction edge over the channel's valence edge was 0.68 eV off (root mean square), where 0.5 was allowed and predicting no change gives 0.70. A change of insulator was 0.69 eV off for electrons, against 0.64, and 0.87 for holes, against 0.92. Without silica, both were about twice as far off as predicting no change. Against internal photoemission, the conduction edges of insulators other than silica lay 0.5 eV too low on silicon, on average, and 0.5 eV too high on germanium. Barriers for holes were 0.7 eV too high on average, and Al₂O₃'s and HfO₂'s on silicon 0.9 to 2.3 eV too high. Nine of the alloy channels weren't compared, SiGe among them. The channel's gap, which the barrier for electrons subtracts, is unchecked, as are the density, the permittivity and the bonds.", "properties": {}}, "caveats": ["The potential feels no long-range field, and it sets where the ions near the interface end up, and so the interface's dipole. Melting eight pairs again in r²SCAN moved their mean barriers by up to 0.7 eV, and the standard errors leave that out.", "A stack has a gap if r²SCAN gives it over 0.3 eV at its one k-point. The others are averaged in, and the mean is unsound if they are the majority.", "By our own rule, a cell is partly crystallised if its cations' strongest Bragg peak is over half a perfect crystal's. Glassy ones have 0.15 to 0.4 of it, and some lie between.", "The hybrid's gaps of these glasses can miss those of real films by about 2 eV either way. Silica's is 9.9 eV against a measured 8.9 (Afanas'ev and Stesmans, 2000)."], "this_stack": {"electron_barrier_ev": 0.774, "hole_barrier_ev": 3.534, "r2scan_gap_at_one_k_point_ev": 0.877}, "mean_of_all_stacks": {"electron_barrier_ev": 0.645, "hole_barrier_ev": 3.663, "percent_with_a_gap": 90.0}, "partly_crystallised": false, "strongest_bragg_peak_of_the_cations": 0.187, "mean_atom_of_the_channel_faces": {"bonds_to_insulator_anions": 2.062, "bonds_to_insulator_cations": 0.0, "bonds_along_the_face": 0.0, "share_with_under_four_bonds": 0.0}, "largest_force_left_ev_angstrom": 0.054, "quench_ps": 14.1, "structure_from_learned_potential": {"lattice_angstrom": [[11.229, 0.0, 0.0], [0.0, 11.229, 0.0], [0.0, 0.0, 32.073]], "sites_fractional": [["Ge", 0.9895, 0.978, 0.4329], ["Ge", 0.2744, 0.2876, 0.4448], ["Ge", 0.9773, 0.4679, 0.4381], ["Ge", 0.2991, 0.7442, 0.4441], ["Ge", 0.5049, 0.9698, 0.4444], ["Ge", 0.77, 0.2615, 0.4308], ["Ge", 0.4979, 0.4851, 0.429], ["Ge", 0.7761, 0.7701, 0.4343], ["Ge", 0.3766, 0.1215, 0.4037], ["Ge", 0.3788, 0.6207, 0.3886], ["Ge", 0.8802, 0.1178, 0.3897], ["Ge", 0.8788, 0.6169, 0.3939], ["Si", 0.1305, 0.3752, 0.3952], ["Si", 0.1416, 0.8605, 0.3994], ["Si", 0.635, 0.3733, 0.3886], ["Si", 0.6331, 0.8775, 0.3921], ["Si", 0.2513, 0.9974, 0.3554], ["Si", 0.2457, 0.4988, 0.35], ["Si", 0.7489, 0.0008, 0.3489], ["Si", 0.7509, 0.5033, 0.349], ["Ge", 0.0067, 0.2518, 0.3506], ["Ge", 0.0082, 0.7497, 0.3527], ["Ge", 0.498, 0.2446, 0.3526], ["Ge", 0.5053, 0.7537, 0.3496], ["Ge", 0.1264, 0.1236, 0.3063], ["Ge", 0.3736, 0.3764, 0.3063], ["Ge", 0.1264, 0.6236, 0.3063], ["Ge", 0.3736, 0.8764, 0.3063], ["Ge", 0.6264, 0.1236, 0.3063], ["Ge", 0.8736, 0.3764, 0.3063], ["Ge", 0.6264, 0.6236, 0.3063], ["Ge", 0.8736, 0.8764, 0.3063], ["Ge", 0.0014, 0.9986, 0.2616], ["Ge", 0.2486, 0.2514, 0.2616], ["Ge", 0.0014, 0.4986, 0.2616], ["Ge", 0.2486, 0.7514, 0.2616], ["Ge", 0.5014, 0.9986, 0.2616], ["Ge", 0.7486, 0.2514, 0.2616], ["Ge", 0.5014, 0.4986, 0.2616], ["Ge", 0.7486, 0.7514, 0.2616], ["Ge", 0.3736, 0.1236, 0.2178], ["Ge", 0.3736, 0.6236, 0.2178], ["Ge", 0.8736, 0.1236, 0.2178], ["Ge", 0.8736, 0.6236, 0.2178], ["Si", 0.1264, 0.3764, 0.2178], ["Si", 0.1264, 0.8764, 0.2178], ["Si", 0.6264, 0.3764, 0.2178], ["Si", 0.6264, 0.8764, 0.2178], ["Si", 0.2486, 0.9986, 0.1751], ["Si", 0.2486, 0.4986, 0.1751], ["Si", 0.7486, 0.9986, 0.1751], ["Si", 0.7486, 0.4986, 0.1751], ["Ge", 0.0014, 0.2514, 0.1751], ["Ge", 0.0014, 0.7514, 0.1751], ["Ge", 0.5014, 0.2514, 0.1751], ["Ge", 0.5014, 0.7514, 0.1751], ["Ge", 0.1264, 0.1236, 0.1313], ["Ge", 0.3736, 0.3764, 0.1313], ["Ge", 0.1264, 0.6236, 0.1313], ["Ge", 0.3736, 0.8764, 0.1313], ["Ge", 0.6264, 0.1236, 0.1313], ["Ge", 0.8736, 0.3764, 0.1313], ["Ge", 0.6264, 0.6236, 0.1313], ["Ge", 0.8736, 0.8764, 0.1313], ["Ge", 0.0073, 0.9972, 0.0829], ["Ge", 0.2488, 0.2466, 0.0864], ["Ge", 0.996, 0.5044, 0.0878], ["Ge", 0.2498, 0.7568, 0.0857], ["Ge", 0.4991, 0.0046, 0.085], ["Ge", 0.7442, 0.2548, 0.0849], ["Ge", 0.5046, 0.5031, 0.0856], ["Ge", 0.755, 0.7471, 0.085], ["Ge", 0.3625, 0.1182, 0.0387], ["Ge", 0.3817, 0.6354, 0.0427], ["Ge", 0.8756, 0.1301, 0.0428], ["Ge", 0.8823, 0.6241, 0.0379], ["Si", 0.1233, 0.3817, 0.0483], ["Si", 0.1415, 0.8759, 0.0361], ["Si", 0.628, 0.3889, 0.039], ["Si", 0.6389, 0.8839, 0.045], ["Si", 0.2663, 0.9727, 0.9813], ["Si", 0.2547, 0.4976, 0.0093], ["Si", 0.7654, 0.9961, 0.0014], ["Si", 0.7636, 0.4957, 0.9936], ["Ge", 0.9741, 0.2896, 0.0029], ["Ge", 0.0569, 0.7037, 0.994], ["Ge", 0.4658, 0.2876, 0.001], ["Ge", 0.5001, 0.7848, 0.998], ["Ga", 0.2294, 0.1239, 0.7891], ["O", 0.0041, 0.5036, 0.9155], ["O", 0.2531, 0.9784, 0.5261], ["Ga", 0.0756, 0.8887, 0.8158], ["Ga", 0.9728, 0.2569, 0.7965], ["Ga", 0.7109, 0.4715, 0.6459], ["O", 0.738, 0.1232, 0.7662], ["Ga", 0.6652, 0.102, 0.9194], ["O", 0.3455, 0.4348, 0.6536], ["O", 0.8404, 0.38, 0.6232], ["O", 0.7828, 0.0033, 0.5378], ["Ga", 0.9007, 0.4625, 0.87], ["O", 0.7999, 0.0256, 0.8969], ["Ga", 0.3154, 0.2701, 0.6446], ["O", 0.6411, 0.2176, 0.5584], ["O", 0.6172, 0.8389, 0.6578], ["O", 0.4963, 0.4764, 0.8956], ["O", 0.1277, 0.251, 0.7796], ["Ga", 0.6797, 0.5844, 0.8242], ["Zr", 0.9157, 0.884, 0.9171], ["O", 0.7031, 0.7918, 0.568], ["O", 0.046, 0.0733, 0.4707], ["O", 0.9824, 0.679, 0.7491], ["Ga", 0.339, 0.4749, 0.8817], ["Ga", 0.6109, 0.8466, 0.8211], ["O", 0.3722, 0.4644, 0.7501], ["O", 0.3243, 0.1291, 0.8784], ["Ga", 0.0788, 0.3577, 0.9167], ["O", 0.9718, 0.3063, 0.8711], ["O", 0.0258, 0.5313, 0.4843], ["O", 0.1109, 0.8526, 0.6966], ["Ga", 0.6739, 0.1164, 0.5159], ["O", 0.0233, 0.0506, 0.9017], ["Ga", 0.8977, 0.1079, 0.6888], ["O", 0.2, 0.7578, 0.5973], ["O", 0.869, 0.8378, 0.6207], ["O", 0.8077, 0.628, 0.7939], ["O", 0.253, 0.0982, 0.9527], ["Zr", 0.5542, 0.7458, 0.6021], ["O", 0.8017, 0.7639, 0.9031], ["O", 0.8634, 0.917, 0.9763], ["O", 0.1592, 0.2857, 0.6203], ["Ga", 0.7017, 0.868, 0.5178], ["Ga", 0.3333, 0.2246, 0.9259], ["O", 0.6779, 0.1941, 0.4675], ["O", 0.5415, 0.5769, 0.4709], ["O", 0.5871, 0.9795, 0.4951], ["O", 0.5363, 0.0207, 0.8955], ["Zr", 0.462, 0.3378, 0.7889], ["Ga", 0.4015, 0.5678, 0.5181], ["Ga", 0.8214, 0.6776, 0.5912], ["O", 0.6666, 0.0665, 0.9744], ["O", 0.9016, 0.1094, 0.6138], ["O", 0.0593, 0.128, 0.6763], ["Ga", 0.8979, 0.1537, 0.8817], ["Ga", 0.963, 0.545, 0.7834], ["O", 0.7529, 0.7602, 0.7175], ["O", 0.2218, 0.2875, 0.496], ["Ga", 0.5801, 0.0827, 0.761], ["O", 0.0318, 0.9383, 0.5587], ["O", 0.289, 0.6554, 0.4884], ["O", 0.6094, 0.708, 0.8576], ["O", 0.0376, 0.435, 0.5703], ["O", 0.3191, 0.4017, 0.8301], ["O", 0.5435, 0.0002, 0.8123], ["Ga", 0.0868, 0.2554, 0.7159], ["Zr", 0.1907, 0.0004, 0.8938], ["O", 0.1983, 0.893, 0.9448], ["Ga", 0.847, 0.7697, 0.7652], ["O", 0.7232, 0.2478, 0.9024], ["O", 0.0199, 0.7332, 0.9409], ["O", 0.237, 0.6175, 0.8783], ["O", 0.5588, 0.7565, 0.7774], ["O", 0.0618, 0.8251, 0.8704], ["O", 0.3912, 0.3929, 0.4546], ["O", 0.1686, 0.5857, 0.9813], ["Zr", 0.738, 0.2198, 0.6162], ["O", 0.7366, 0.4811, 0.8673], ["O", 0.5516, 0.9735, 0.7198], ["Ga", 0.1278, 0.746, 0.7381], ["Ga", 0.2562, 0.5047, 0.7919], ["Ga", 0.5196, 0.3319, 0.573], ["O", 0.3754, 0.1234, 0.6605], ["Ga", 0.4574, 0.8866, 0.9149], ["O", 0.2433, 0.2931, 0.7043], ["O", 0.3864, 0.1683, 0.7957], ["O", 0.9632, 0.908, 0.7762], ["O", 0.4075, 0.8529, 0.4578], ["Ga", 0.9525, 0.5379, 0.5344], ["O", 0.539, 0.2665, 0.8445], ["O", 0.7197, 0.4459, 0.7024], ["O", 0.4057, 0.9097, 0.973], ["O", 0.3592, 0.6325, 0.8055], ["O", 0.8754, 0.8824, 0.4545], ["O", 0.4071, 0.6617, 0.6285], ["O", 1.0, 0.5676, 0.841], ["O", 0.1217, 0.4963, 0.7624], ["Ga", 0.613, 0.3629, 0.8857], ["Ga", 0.1021, 0.0417, 0.5222], ["O", 0.8678, 0.3639, 0.4564], ["O", 0.6411, 0.0789, 0.6307], ["O", 0.2448, 0.6517, 0.7123], ["O", 0.4833, 0.2477, 0.9463], ["Zr", 0.5027, 0.0001, 0.6546], ["O", 0.3549, 0.882, 0.6753], ["O", 0.8418, 0.9687, 0.7035], ["O", 0.8594, 0.3907, 0.983], ["Ga", 0.4755, 0.6092, 0.7636], ["O", 0.7741, 0.2166, 0.681], ["Ga", 0.0635, 0.6825, 0.6083], ["O", 0.0906, 0.1782, 0.5549], ["O", 0.9336, 0.2116, 0.738], ["O", 0.5273, 0.4497, 0.5347], ["Ga", 0.5934, 0.8063, 0.7214], ["O", 0.8817, 0.3924, 0.7859], ["O", 0.4516, 0.9046, 0.5983], ["O", 0.5734, 0.2537, 0.7485], ["O", 0.2905, 0.502, 0.557], ["O", 0.0382, 0.4026, 0.6865], ["O", 0.701, 0.5626, 0.9547], ["O", 0.2234, 0.042, 0.7418], ["O", 0.3447, 0.864, 0.8728], ["O", 0.5465, 0.7661, 0.9411], ["O", 0.3668, 0.2797, 0.5846], ["O", 0.684, 0.6176, 0.6218], ["Ga", 0.6694, 0.6765, 0.9139], ["Zr", 0.1944, 0.3313, 0.5555], ["Ga", 0.4659, 0.1112, 0.8474], ["Ga", 0.2878, 0.7394, 0.8399], ["O", 0.2438, 0.3604, 0.9118], ["Ga", 0.6397, 0.5765, 0.5194], ["O", 0.761, 0.8784, 0.8027], ["O", 0.9685, 0.6865, 0.5597], ["O", 0.3476, 0.4008, 0.9892], ["Ga", 0.072, 0.1434, 0.6124], ["Ga", 0.8414, 0.0169, 0.7874], ["Zr", 0.2086, 0.9911, 0.6854], ["Ga", 0.89, 0.9628, 0.5823], ["Zr", 0.2693, 0.9107, 0.5808], ["O", 0.5121, 0.6721, 0.5455], ["O", 0.1681, 0.0192, 0.829], ["Zr", 0.2072, 0.4713, 0.6969], ["O", 0.1825, 0.7799, 0.7947], ["O", 0.4928, 0.6747, 0.7104], ["O", 0.7855, 0.5521, 0.5437], ["Zr", 0.756, 0.3065, 0.7349], ["O", 0.1856, 0.0216, 0.6197], ["O", 0.914, 0.1254, 0.8241], ["O", 0.6074, 0.3537, 0.6229], ["O", 0.0385, 0.2487, 0.9551], ["Ga", 0.788, 0.8525, 0.6699], ["Ga", 0.3038, 0.5441, 0.6115], ["O", 0.573, 0.4956, 0.7931], ["Ga", 0.3611, 0.7216, 0.6802], ["O", 0.9313, 0.6077, 0.6332], ["Ga", 0.072, 0.6476, 0.8913], ["Ga", 0.9922, 0.4479, 0.6302], ["O", 0.1534, 0.553, 0.6368], ["O", 0.7144, 0.7364, 0.4845]]}, "structure_after_r2scan": {"lattice_angstrom": [[11.229, 0.0, 0.0], [0.0, 11.229, 0.0], [0.0, 0.0, 32.073]], "sites_fractional": [["Ge", 0.9865, 0.9752, 0.4318], ["Ge", 0.2687, 0.2861, 0.4446], ["Ge", 0.975, 0.4677, 0.4382], ["Ge", 0.2927, 0.7408, 0.4427], ["Ge", 0.4976, 0.9636, 0.4424], ["Ge", 0.7696, 0.2574, 0.4316], ["Ge", 0.4937, 0.4807, 0.4294], ["Ge", 0.7723, 0.7695, 0.4335], ["Ge", 0.3742, 0.1209, 0.4046], ["Ge", 0.3788, 0.6182, 0.3885], ["Ge", 0.8788, 0.1159, 0.3895], ["Ge", 0.8749, 0.6153, 0.3944], ["Si", 0.1282, 0.3756, 0.3957], ["Si", 0.1395, 0.8593, 0.3994], ["Si", 0.6339, 0.3697, 0.3901], ["Si", 0.631, 0.8761, 0.3915], ["Si", 0.2505, 0.9964, 0.3551], ["Si", 0.245, 0.4974, 0.3496], ["Si", 0.7475, 0.9999, 0.3483], ["Si", 0.7484, 0.5005, 0.3491], ["Ge", 0.0054, 0.2518, 0.3503], ["Ge", 0.0059, 0.7481, 0.3525], ["Ge", 0.4968, 0.2437, 0.3526], ["Ge", 0.5041, 0.7523, 0.3489], ["Ge", 0.1264, 0.1236, 0.3063], ["Ge", 0.3736, 0.3764, 0.3063], ["Ge", 0.1264, 0.6236, 0.3063], ["Ge", 0.3736, 0.8764, 0.3063], ["Ge", 0.6264, 0.1236, 0.3063], ["Ge", 0.8736, 0.3764, 0.3063], ["Ge", 0.6264, 0.6236, 0.3063], ["Ge", 0.8736, 0.8764, 0.3063], ["Ge", 0.0014, 0.9986, 0.2616], ["Ge", 0.2486, 0.2514, 0.2616], ["Ge", 0.0014, 0.4986, 0.2616], ["Ge", 0.2486, 0.7514, 0.2616], ["Ge", 0.5014, 0.9986, 0.2616], ["Ge", 0.7486, 0.2514, 0.2616], ["Ge", 0.5014, 0.4986, 0.2616], ["Ge", 0.7486, 0.7514, 0.2616], ["Ge", 0.3736, 0.1236, 0.2178], ["Ge", 0.3736, 0.6236, 0.2178], ["Ge", 0.8736, 0.1236, 0.2178], ["Ge", 0.8736, 0.6236, 0.2178], ["Si", 0.1264, 0.3764, 0.2178], ["Si", 0.1264, 0.8764, 0.2178], ["Si", 0.6264, 0.3764, 0.2178], ["Si", 0.6264, 0.8764, 0.2178], ["Si", 0.2486, 0.9986, 0.1751], ["Si", 0.2486, 0.4986, 0.1751], ["Si", 0.7486, 0.9986, 0.1751], ["Si", 0.7486, 0.4986, 0.1751], ["Ge", 0.0014, 0.2514, 0.1751], ["Ge", 0.0014, 0.7514, 0.1751], ["Ge", 0.5014, 0.2514, 0.1751], ["Ge", 0.5014, 0.7514, 0.1751], ["Ge", 0.1264, 0.1236, 0.1313], ["Ge", 0.3736, 0.3764, 0.1313], ["Ge", 0.1264, 0.6236, 0.1313], ["Ge", 0.3736, 0.8764, 0.1313], ["Ge", 0.6264, 0.1236, 0.1313], ["Ge", 0.8736, 0.3764, 0.1313], ["Ge", 0.6264, 0.6236, 0.1313], ["Ge", 0.8736, 0.8764, 0.1313], ["Ge", 0.0042, 0.9974, 0.0836], ["Ge", 0.2471, 0.2468, 0.0864], ["Ge", 0.9934, 0.5053, 0.088], ["Ge", 0.2482, 0.7572, 0.0861], ["Ge", 0.4961, 0.0056, 0.0852], ["Ge", 0.7416, 0.2555, 0.0855], ["Ge", 0.502, 0.5042, 0.0859], ["Ge", 0.7531, 0.7471, 0.0854], ["Ge", 0.3585, 0.1171, 0.0376], ["Ge", 0.3754, 0.6324, 0.0428], ["Ge", 0.8698, 0.1279, 0.0433], ["Ge", 0.8757, 0.6218, 0.0376], ["Si", 0.1183, 0.3797, 0.0487], ["Si", 0.1346, 0.8739, 0.0365], ["Si", 0.6216, 0.3864, 0.0392], ["Si", 0.632, 0.881, 0.0455], ["Si", 0.2567, 0.9731, 0.9838], ["Si", 0.2468, 0.4964, 0.0092], ["Si", 0.7542, 0.9959, 0.0025], ["Si", 0.7565, 0.491, 0.995], ["Ge", 0.9676, 0.2871, 0.0042], ["Ge", 0.0494, 0.7016, 0.9953], ["Ge", 0.4586, 0.2878, 0.0006], ["Ge", 0.4901, 0.7831, 0.9995], ["Ga", 0.2077, 0.1179, 0.7903], ["O", 0.9852, 0.5006, 0.9169], ["O", 0.2344, 0.9678, 0.5268], ["Ga", 0.0555, 0.8836, 0.8171], ["Ga", 0.9506, 0.2511, 0.7965], ["Ga", 0.6898, 0.4598, 0.6459], ["O", 0.7175, 0.1131, 0.7669], ["Ga", 0.6476, 0.0947, 0.9202], ["O", 0.324, 0.4258, 0.6536], ["O", 0.8195, 0.3671, 0.6239], ["O", 0.7681, 0.9919, 0.539], ["Ga", 0.8783, 0.4573, 0.8728], ["O", 0.7829, 0.0198, 0.8977], ["Ga", 0.2945, 0.2614, 0.6449], ["O", 0.6211, 0.2016, 0.5596], ["O", 0.5933, 0.8277, 0.6586], ["O", 0.4751, 0.4725, 0.8952], ["O", 0.1061, 0.2452, 0.781], ["Ga", 0.6566, 0.5757, 0.8261], ["Zr", 0.9001, 0.8785, 0.9185], ["O", 0.6802, 0.7803, 0.5672], ["O", 0.0306, 0.0707, 0.4717], ["O", 0.9589, 0.6739, 0.7512], ["Ga", 0.3176, 0.4708, 0.882], ["Ga", 0.5879, 0.8388, 0.8227], ["O", 0.349, 0.4557, 0.751], ["O", 0.307, 0.1273, 0.8797], ["Ga", 0.0604, 0.3549, 0.9178], ["O", 0.951, 0.3023, 0.8734], ["O", 0.0174, 0.5262, 0.4863], ["O", 0.0876, 0.8446, 0.6982], ["Ga", 0.665, 0.1082, 0.5158], ["O", 0.0072, 0.0446, 0.9024], ["Ga", 0.8761, 0.0986, 0.6908], ["O", 0.1777, 0.7477, 0.5998], ["O", 0.845, 0.8267, 0.6212], ["O", 0.783, 0.6208, 0.795], ["O", 0.2414, 0.0971, 0.954], ["Zr", 0.5322, 0.7361, 0.6018], ["O", 0.7851, 0.7586, 0.9049], ["O", 0.8514, 0.9161, 0.9772], ["O", 0.1389, 0.2772, 0.6206], ["Ga", 0.6867, 0.859, 0.5172], ["Ga", 0.3179, 0.2242, 0.9274], ["O", 0.6794, 0.1997, 0.471], ["O", 0.5324, 0.5703, 0.4728], ["O", 0.5785, 0.9756, 0.4933], ["O", 0.5175, 0.013, 0.8969], ["Zr", 0.4393, 0.3307, 0.79], ["Ga", 0.3824, 0.555, 0.5164], ["Ga", 0.7995, 0.667, 0.5914], ["O", 0.6552, 0.0662, 0.9755], ["O", 0.8825, 0.1006, 0.613], ["O", 0.0365, 0.1198, 0.6768], ["Ga", 0.881, 0.1485, 0.8833], ["Ga", 0.9378, 0.5382, 0.7848], ["O", 0.7292, 0.754, 0.719], ["O", 0.2129, 0.2825, 0.4961], ["Ga", 0.559, 0.0747, 0.7618], ["O", 0.018, 0.9301, 0.5606], ["O", 0.2774, 0.6514, 0.4873], ["O", 0.5908, 0.7016, 0.8595], ["O", 0.0181, 0.426, 0.5707], ["O", 0.2963, 0.3952, 0.8308], ["O", 0.5228, 0.9934, 0.8133], ["Ga", 0.0664, 0.2456, 0.7164], ["Zr", 0.1768, 0.9993, 0.8958], ["O", 0.1902, 0.8931, 0.9458], ["Ga", 0.8233, 0.7636, 0.7667], ["O", 0.7029, 0.2412, 0.9031], ["O", 0.0072, 0.7308, 0.9423], ["O", 0.2155, 0.6121, 0.8785], ["O", 0.5355, 0.7488, 0.779], ["O", 0.0418, 0.8168, 0.871], ["O", 0.3809, 0.3958, 0.4558], ["O", 0.1592, 0.5837, 0.9812], ["Zr", 0.7185, 0.2059, 0.617], ["O", 0.7147, 0.4743, 0.8691], ["O", 0.5299, 0.9647, 0.7208], ["Ga", 0.1051, 0.7369, 0.7394], ["Ga", 0.2322, 0.4965, 0.7923], ["Ga", 0.4999, 0.3163, 0.5734], ["O", 0.3567, 0.1162, 0.6614], ["Ga", 0.4384, 0.8783, 0.9163], ["O", 0.2218, 0.2852, 0.705], ["O", 0.3646, 0.1613, 0.7966], ["O", 0.9406, 0.9035, 0.7785], ["O", 0.402, 0.8477, 0.4577], ["Ga", 0.9344, 0.5293, 0.5342], ["O", 0.5175, 0.2604, 0.8456], ["O", 0.6971, 0.4353, 0.7025], ["O", 0.3947, 0.9059, 0.9747], ["O", 0.3346, 0.6253, 0.8058], ["O", 0.8735, 0.8796, 0.4532], ["O", 0.3864, 0.6526, 0.6299], ["O", 0.9755, 0.5603, 0.8421], ["O", 0.0971, 0.4908, 0.763], ["Ga", 0.5883, 0.3539, 0.8885], ["Ga", 0.0843, 0.0334, 0.5224], ["O", 0.8686, 0.3602, 0.456], ["O", 0.6219, 0.0654, 0.6326], ["O", 0.2209, 0.6433, 0.7127], ["O", 0.4719, 0.2488, 0.9447], ["Zr", 0.48, 0.9899, 0.6553], ["O", 0.3325, 0.8739, 0.6777], ["O", 0.8223, 0.9576, 0.7031], ["O", 0.852, 0.3859, 0.9837], ["Ga", 0.4523, 0.6013, 0.765], ["O", 0.7525, 0.2057, 0.682], ["Ga", 0.0417, 0.6695, 0.609], ["O", 0.0738, 0.1697, 0.555], ["O", 0.913, 0.2037, 0.7387], ["O", 0.508, 0.4336, 0.5352], ["Ga", 0.5693, 0.7974, 0.7228], ["O", 0.8576, 0.3846, 0.7857], ["O", 0.4267, 0.8932, 0.5997], ["O", 0.5516, 0.245, 0.75], ["O", 0.2717, 0.4935, 0.5568], ["O", 0.0172, 0.3929, 0.687], ["O", 0.6916, 0.5558, 0.9558], ["O", 0.1976, 0.0396, 0.7422], ["O", 0.328, 0.8566, 0.8734], ["O", 0.5308, 0.7591, 0.9426], ["O", 0.3458, 0.2688, 0.585], ["O", 0.662, 0.6063, 0.622], ["Ga", 0.654, 0.6699, 0.9156], ["Zr", 0.1763, 0.3232, 0.5549], ["Ga", 0.4467, 0.1048, 0.8485], ["Ga", 0.2668, 0.734, 0.8404], ["O", 0.2251, 0.3568, 0.9122], ["Ga", 0.6194, 0.5576, 0.5222], ["O", 0.7382, 0.8712, 0.8045], ["O", 0.9479, 0.6772, 0.5606], ["O", 0.3383, 0.3984, 0.9882], ["Ga", 0.0524, 0.1352, 0.6124], ["Ga", 0.8188, 0.0102, 0.791], ["Zr", 0.1848, 0.9821, 0.6864], ["Ga", 0.8736, 0.9514, 0.5831], ["Zr", 0.244, 0.9004, 0.5814], ["O", 0.4909, 0.6552, 0.5473], ["O", 0.1504, 0.0123, 0.8304], ["Zr", 0.1851, 0.4628, 0.6968], ["O", 0.1616, 0.7755, 0.7953], ["O", 0.4682, 0.6668, 0.712], ["O", 0.7672, 0.541, 0.5445], ["Zr", 0.7338, 0.2981, 0.7356], ["O", 0.1667, 0.0145, 0.621], ["O", 0.8919, 0.1223, 0.8256], ["O", 0.5876, 0.3409, 0.6232], ["O", 0.0274, 0.2433, 0.9558], ["Ga", 0.7624, 0.8434, 0.6703], ["Ga", 0.2844, 0.5362, 0.6113], ["O", 0.5495, 0.4882, 0.7946], ["Ga", 0.3378, 0.7132, 0.6809], ["O", 0.9093, 0.5945, 0.6336], ["Ga", 0.0516, 0.6435, 0.8922], ["Ga", 0.9717, 0.4351, 0.6302], ["O", 0.1334, 0.5425, 0.637], ["O", 0.7092, 0.7338, 0.483]]}, "definitions": "The barrier for holes is the channel's valence edge less the insulator's, and that for electrons is the insulator's conduction edge less the channel's. By our own rule, the glass's valence edge passes over one filled level for every 20 anions, which in oxides usually puts it 0.2 to 0.7 eV under the highest, and with nitrogen can put it further. Its conduction edge passes over up to as many empty levels that are spread over fewer than ten atoms.", "run_times": ["r²SCAN and HSE06 on the channel's crystal in our DFT code (8 atoms): 227 s on 16 vCPUs (AMD EPYC).", "melt, quench and vibrations of the glass with PET-MAD, 6 runs (117 atoms): 2,547 to 2,969 s each on 4 vCPUs (AMD EPYC).", "r²SCAN relaxation of the glass in our DFT code, 6 runs (117 atoms): 190 to 483 s each on 16 vCPUs (AMD EPYC, Intel Xeon).", "levels of the glass in our DFT code, once with HSE06 and twice with dielectric-dependent PBE0, 6 runs (117 atoms): 322 to 690 s each on 16 vCPUs (AMD EPYC, Intel Xeon).", "melt and quench of the insulator on the channel with PET-MAD, 10 runs (247 atoms): 619 to 1,587 s each on 16 vCPUs (AMD EPYC, Intel Xeon).", "r²SCAN relaxation of the stack in our DFT code, 10 runs (247 atoms): 268 to 1,060 s each on 16 vCPUs (Intel Xeon)."]}